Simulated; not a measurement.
{"material": "ScPt on SiGe(110)", "family": "metallic compounds on silicon and germanium", "design": {"semiconductor": "SiGe", "face": "(110)", "contact": "ScPt"}, "name": "ScPt on SiGe(110)", "semiconductor": "SiGe", "semiconductor_face": "(110)", "contact": "ScPt", "contact_structure": "relaxed from COD 1523662", "contact_space_group": "Pm-3m", "spin": "none, so any magnetic order is left out", "terminating_element": null, "segregated_element": null, "method": "Periodic cells of alternating semiconductor and contact, each with two interfaces and its own orientation of the contact, which takes the strain. The learned potential PET-MAD chose each cell's endings and arrangement. Our DFT code then relaxed all but the semiconductor's middle in r²SCAN (PAW, 480 eV). A barrier joins r²SCAN's Fermi level to the bulk's HSE06 band edges through the electrostatic potential in that middle, with spin–orbit coupling in the valence edge. It and the interface energy are means of the cell's two interfaces. The interface energy is against the bulk semiconductor and the strained contact, whose strain energy is the learned potential's, at the chemical potentials given, which are in the middle of any range that is left free, and against the pure element for any added atoms. That with no reservoir has each cell at the potentials that favour it least, of those that the two crystals allow. A relaxation has settled once its forces are under 0.12 eV/Å and the next step promises under 0.03 eV, or once they are under 0.35 eV/Å and two steps have gained under 0.03 eV.", "check_against_measurements": {"summary": "This method failed its comparison with measurements on such contacts. Against published barriers of 12 compound contacts on Si and Ge, half of them sputtered nitrides and most with one reading, it was 0.30 eV off (root mean square). The difference between two contacts was 0.36 eV off, which is worse than the 0.26 eV of predicting none, and had the right sign in only 7 of 18 pairs that differ by 0.2 eV or more. Three of the nitrides, including the worst miss, had an amorphous layer at the interface, which the calculation lacks, but it fails without them too. SiGe and interface energies are unchecked. So these values are this method's, and aren't known to be a real contact's.", "properties": {}}, "notes": ["every interface is clean and at 0 K; the search lets the outer 3 to 4 Å of each crystal mix, which for a reactive metal can take up most or all of the contact, as that may be only 11 Å thick", "the search is short and can miss the lowest arrangement, and the barriers have no image lowering or band bending", "the k-mesh is shifted to leave out the zone's centre, so states at a band's very edge aren't sampled; a negative barrier means that the Fermi level lies in the band, and its size is rough", "VASP supplied the band edges' small steps from the k-mesh to the true extrema, and the spin–orbit shift", "SiGe is an ordered crystal, which stands for the alloy with equal parts"], "electron_barrier_eV": 0.66, "hole_barrier_eV": 0.38, "hse06_band_gap_eV": 1.03, "interface_energy_J_per_m2": 0.44, "interface_energy_with_no_reservoir_J_per_m2": 0.98, "values_are": "means over the cells", "cells_without_a_result": 0, "barrier_standard_error_eV": 0.07, "barrier_standard_error_is": "from the 0.14 eV by which such a contact's cells usually scatter", "chemical_potentials_against_the_elements_eV": {"Si": 0.01, "Ge": 0.01, "Sc": -1.32, "Pt": -1.32}, "cells": [{"contact_face": "(110)", "contact_strains_percent": [-2.5, -2.5], "area_angstrom2": 43.5, "formula": "Ge26Pt18Sc18Si26", "electron_barrier_eV": 0.53, "hole_barrier_eV": 0.5, "interface_energy_J_per_m2": 0.3, "k_mesh": [6, 4, 1], "largest_force_eV_per_angstrom": 0.028, "relaxation_settled": true, "thickest_mixed_layer_angstrom": 0.0, "contact_atoms": 36, "contact_atoms_over_3.6_angstrom_from_the_semiconductors": 24, "structure_from_the_learned_potential": {"lattice_angstrom": [[0.0, 5.545, 0.0], [-7.841, 0.0, 0.0], [-0.017, -0.008, 39.916]], "species": ["Sc", "Sc", "Sc", "Pt", "Pt", "Pt", "Pt", "Pt", "Pt", "Sc", "Sc", "Sc", "Si", "Ge", "Si", "Ge", "Ge", "Ge", "Si", "Si", "Si", "Si", "Ge", "Ge", "Si", "Si", "Ge", "Ge", "Si", "Si", "Ge", "Ge", "Si", "Si", "Ge", "Ge", "Si", "Si", "Ge", "Ge", "Si", "Si", "Ge", "Ge", "Si", "Si", "Ge", "Ge", "Si", "Si", "Ge", "Ge", "Ge", "Ge", "Si", "Si", "Si", "Si", "Ge", "Ge", "Ge", "Si", "Ge", "Si", "Sc", "Sc", "Sc", "Pt", "Pt", "Pt", "Pt", "Pt", "Pt", "Sc", "Sc", "Sc", "Sc", "Sc", "Sc", "Pt", "Pt", "Pt", "Sc", "Sc", "Sc", "Pt", "Pt", "Pt"], "cartesian_positions_angstrom": [[-2.922, 0.69, -16.431], [-5.572, 4.32, -16.456], [-0.285, 2.616, -16.452], [-2.922, 3.459, -16.279], [-5.57, 1.508, -16.118], [-0.283, 5.436, -16.071], [-4.33, 5.218, -14.21], [-6.833, 3.46, -14.183], [-1.525, 1.745, -14.152], [-4.155, 2.398, -13.897], [-1.709, 4.553, -13.88], [-6.838, 0.688, -13.667], [-1.89, 2.604, -11.898], [-3.922, 4.249, -11.84], [-5.916, 2.781, -11.808], [-0.007, 4.197, -11.723], [-5.876, 1.389, -9.82], [-1.949, 1.381, -9.817], [-3.91, 5.548, -9.828], [-7.831, 5.554, -9.766], [-1.958, 2.78, -7.86], [-5.875, 2.765, -7.846], [-3.92, 4.157, -7.859], [-7.83, 4.155, -7.823], [-3.918, -0.003, -5.889], [0.001, 0.004, -5.874], [-5.875, 1.384, -5.881], [-1.959, 1.39, -5.892], [-1.96, 2.772, -3.921], [-5.881, 2.772, -3.921], [-3.921, 4.158, -3.921], [0.0, 4.158, -3.921], [0.0, 0.0, -1.96], [-3.921, 0.0, -1.96], [-1.96, 1.386, -1.96], [-5.881, 1.386, -1.96], [-5.881, 2.772, 0.0], [-1.96, 2.772, 0.0], [0.0, 4.158, 0.0], [-3.921, 4.158, 0.0], [-3.921, 0.0, 1.96], [0.0, 0.0, 1.96], [-5.881, 1.386, 1.96], [-1.96, 1.386, 1.96], [-1.96, 2.772, 3.921], [-5.881, 2.772, 3.921], [-3.921, 4.158, 3.921], [0.0, 4.158, 3.921], [-0.003, -0.001, 5.888], [-3.925, 0.005, 5.873], [-1.96, 1.385, 5.883], [-5.886, 1.391, 5.894], [-3.92, 4.155, 7.823], [-7.851, 4.158, 7.859], [-1.965, 2.766, 7.848], [-5.889, 2.781, 7.862], [-3.926, 5.549, 9.77], [-7.846, 5.542, 9.831], [-5.885, 1.375, 9.814], [-1.971, 1.383, 9.819], [-3.948, 4.184, 11.721], [-2.013, 2.772, 11.807], [-0.019, 4.239, 11.839], [-5.83, 2.59, 11.899], [-2.938, 0.676, 13.671], [-5.648, 4.541, 13.883], [-0.253, 2.388, 13.899], [-5.468, 1.731, 14.15], [-2.932, 3.447, 14.179], [-0.426, 5.207, 14.21], [-4.223, 5.416, 16.072], [-1.674, 1.489, 16.115], [-6.859, 3.446, 16.278], [-1.67, 4.304, 16.454], [-6.864, 0.679, 16.432], [-4.225, 2.598, 16.45], [-2.951, 0.685, 18.661], [-0.36, 2.514, 18.673], [-5.535, 4.4, 18.674], [-2.949, 3.46, 19.005], [-0.332, 5.315, 18.879], [-5.567, 1.604, 18.89], [-1.615, 4.403, 21.24], [-6.872, 0.684, 21.256], [-4.28, 2.512, 21.242], [-1.646, 1.608, 21.035], [-6.871, 3.458, 20.912], [-4.254, 5.311, 21.04]]}, "structure_relaxed_in_r2scan": {"lattice_angstrom": [[0.0, 5.545, 0.0], [-7.841, 0.0, 0.0], [-0.013, -0.001, 39.784]], "species": ["Sc", "Sc", "Sc", "Pt", "Pt", "Pt", "Pt", "Pt", "Pt", "Sc", "Sc", "Sc", "Si", "Ge", "Si", "Ge", "Ge", "Ge", "Si", "Si", "Si", "Si", "Ge", "Ge", "Si", "Si", "Ge", "Ge", "Si", "Si", "Ge", "Ge", "Si", "Si", "Ge", "Ge", "Si", "Si", "Ge", "Ge", "Si", "Si", "Ge", "Ge", "Si", "Si", "Ge", "Ge", "Si", "Si", "Ge", "Ge", "Ge", "Ge", "Si", "Si", "Si", "Si", "Ge", "Ge", "Ge", "Si", "Ge", "Si", "Sc", "Sc", "Sc", "Pt", "Pt", "Pt", "Pt", "Pt", "Pt", "Sc", "Sc", "Sc", "Sc", "Sc", "Sc", "Pt", "Pt", "Pt", "Sc", "Sc", "Sc", "Pt", "Pt", "Pt"], "cartesian_positions_angstrom": [[-2.927, 0.686, -16.375], [-5.564, 4.337, -16.381], [-0.292, 2.578, -16.38], [-2.922, 3.454, -16.319], [-5.549, 1.523, -16.162], [-0.316, 5.397, -16.123], [-4.354, 5.257, -14.148], [-6.838, 3.447, -14.118], [-1.511, 1.709, -14.095], [-4.15, 2.388, -13.912], [-1.72, 4.565, -13.888], [-6.847, 0.679, -13.727], [-1.884, 2.64, -11.883], [-3.93, 4.212, -11.823], [-5.92, 2.766, -11.79], [-0.004, 4.216, -11.717], [-5.879, 1.382, -9.817], [-1.967, 1.391, -9.824], [-3.917, 5.54, -9.824], [-7.841, 5.567, -9.759], [-1.969, 2.778, -7.859], [-5.878, 2.767, -7.851], [-3.924, 4.162, -7.854], [-7.842, 4.154, -7.83], [-3.922, -0.0, -5.887], [-0.002, -0.0, -5.876], [-5.881, 1.388, -5.883], [-1.963, 1.389, -5.892], [-1.96, 2.772, -3.921], [-5.881, 2.772, -3.921], [-3.921, 4.158, -3.921], [0.0, 4.158, -3.921], [0.0, 0.0, -1.96], [-3.921, 0.0, -1.96], [-1.96, 1.386, -1.96], [-5.881, 1.386, -1.96], [-5.881, 2.772, 0.0], [-1.96, 2.772, 0.0], [0.0, 4.158, 0.0], [-3.921, 4.158, 0.0], [-3.921, 0.0, 1.96], [0.0, 0.0, 1.96], [-5.881, 1.386, 1.96], [-1.96, 1.386, 1.96], [-1.96, 2.772, 3.921], [-5.881, 2.772, 3.921], [-3.921, 4.158, 3.921], [0.0, 4.158, 3.921], [-0.004, -0.0, 5.888], [-3.924, -0.001, 5.877], [-1.963, 1.387, 5.882], [-5.886, 1.387, 5.891], [-3.925, 4.152, 7.83], [-7.849, 4.16, 7.855], [-1.961, 2.766, 7.85], [-5.893, 2.776, 7.859], [-3.926, 5.566, 9.758], [-7.843, 5.54, 9.824], [-5.893, 1.39, 9.825], [-1.964, 1.382, 9.817], [-3.931, 4.216, 11.717], [-2.007, 2.766, 11.79], [-0.018, 4.212, 11.823], [-5.812, 2.64, 11.882], [-2.936, 0.678, 13.73], [-5.651, 4.565, 13.888], [-0.239, 2.386, 13.914], [-5.442, 1.71, 14.095], [-2.927, 3.446, 14.119], [-0.443, 5.254, 14.151], [-4.248, 5.397, 16.124], [-1.639, 1.522, 16.164], [-6.853, 3.453, 16.322], [-1.655, 4.336, 16.384], [-6.859, 0.685, 16.378], [-4.223, 2.578, 16.383], [-2.937, 0.676, 18.646], [-0.332, 2.516, 18.653], [-5.538, 4.387, 18.653], [-2.935, 3.445, 18.788], [-0.322, 5.302, 18.811], [-5.546, 1.599, 18.808], [-1.618, 4.388, 21.134], [-6.858, 0.677, 21.141], [-4.254, 2.517, 21.134], [-1.627, 1.601, 20.98], [-6.856, 3.448, 21.001], [-4.242, 5.303, 20.978]]}}, {"contact_face": "(100)", "contact_strains_percent": [3.4, -2.5], "area_angstrom2": 65.2, "formula": "Ge39Pt30Sc24Si39", "electron_barrier_eV": 0.71, "hole_barrier_eV": 0.32, "interface_energy_J_per_m2": 0.53, "k_mesh": [4, 4, 1], "largest_force_eV_per_angstrom": 0.101, "relaxation_settled": true, "thickest_mixed_layer_angstrom": 0.0, "contact_atoms": 54, "contact_atoms_over_3.6_angstrom_from_the_semiconductors": 30, "structure_from_the_learned_potential": {"lattice_angstrom": [[3.921, 5.545, 0.0], [-7.841, 5.545, 0.0], [1.088, 2.021, 39.526]], "species": ["Pt", "Pt", "Pt", "Pt", "Pt", "Pt", "Sc", "Sc", "Sc", "Sc", "Sc", "Sc", "Pt", "Pt", "Pt", "Pt", "Pt", "Pt", "Si", "Si", "Si", "Ge", "Ge", "Ge", "Ge", "Si", "Ge", "Ge", "Si", "Si", "Si", "Si", "Ge", "Ge", "Si", "Ge", "Si", "Si", "Si", "Ge", "Ge", "Ge", "Si", "Si", "Si", "Ge", "Ge", "Ge", "Si", "Si", "Si", "Ge", "Ge", "Ge", "Si", "Si", "Si", "Ge", "Ge", "Ge", "Si", "Si", "Si", "Ge", "Ge", "Ge", "Si", "Si", "Si", "Ge", "Ge", "Ge", "Si", "Si", "Si", "Ge", "Ge", "Ge", "Ge", "Si", "Ge", "Ge", "Si", "Si", "Si", "Ge", "Si", "Si", "Ge", "Ge", "Si", "Ge", "Ge", "Ge", "Si", "Si", "Pt", "Pt", "Pt", "Pt", "Pt", "Pt", "Sc", "Sc", "Sc", "Sc", "Sc", "Sc", "Pt", "Pt", "Pt", "Pt", "Pt", "Pt", "Sc", "Sc", "Sc", "Sc", "Sc", "Sc", "Pt", "Pt", "Pt", "Pt", "Pt", "Pt", "Sc", "Sc", "Sc", "Sc", "Sc", "Sc"], "cartesian_positions_angstrom": [[-1.86, 4.675, -16.741], [0.116, 7.307, -16.587], [0.926, 2.81, -16.469], [-4.561, 6.445, -16.396], [2.665, 5.534, -16.368], [-2.584, 9.538, -16.148], [-1.52, 2.404, -15.106], [-2.237, 7.042, -15.084], [-3.994, 4.119, -14.983], [0.354, 5.027, -14.891], [-4.779, 8.888, -14.476], [-6.782, 6.16, -14.43], [-0.076, 7.252, -13.392], [-4.268, 6.266, -13.337], [-1.812, 4.917, -13.099], [2.393, 5.997, -13.295], [-2.014, 9.318, -13.192], [0.107, 2.821, -12.955], [-2.316, 7.198, -12.223], [-5.599, 7.813, -12.039], [-2.104, 2.588, -12.062], [0.498, 5.026, -11.988], [-4.094, 9.938, -11.952], [-3.997, 4.286, -11.768], [-5.857, 6.875, -9.829], [3.874, 5.593, -9.857], [-2.017, 6.835, -9.836], [-1.913, 1.593, -9.804], [0.096, 5.696, -9.729], [-3.95, 5.435, -9.656], [-2.008, 8.291, -7.904], [-5.869, 8.308, -7.895], [-3.935, 9.725, -7.898], [0.06, 4.203, -7.842], [-1.91, 2.844, -7.806], [-3.946, 4.083, -7.742], [-3.94, 5.546, -5.858], [-7.833, 5.53, -5.899], [0.018, 5.574, -5.877], [-1.976, 6.928, -5.905], [-5.888, 6.943, -5.901], [1.993, 6.94, -5.883], [-1.96, 8.317, -3.921], [-5.881, 8.317, -3.921], [-1.96, 2.772, -3.921], [-3.921, 4.158, -3.921], [-3.921, 9.703, -3.921], [0.0, 4.158, -3.921], [-3.921, 5.545, -1.96], [0.0, 0.0, -1.96], [0.0, 5.545, -1.96], [-1.96, 6.931, -1.96], [-5.881, 6.931, -1.96], [1.96, 6.931, -1.96], [-1.96, 8.317, 0.0], [-5.881, 8.317, 0.0], [-1.96, 2.772, 0.0], [-3.921, 4.158, 0.0], [-3.921, 9.703, 0.0], [0.0, 4.158, 0.0], [-3.921, 5.545, 1.96], [-7.841, 5.545, 1.96], [0.0, 5.545, 1.96], [-1.96, 6.931, 1.96], [-5.881, 6.931, 1.96], [1.96, 6.931, 1.96], [-1.96, 8.317, 3.921], [1.96, 2.772, 3.921], [-1.96, 2.772, 3.921], [-3.921, 4.158, 3.921], [-3.921, 9.703, 3.921], [0.0, 4.158, 3.921], [-3.917, 5.532, 5.896], [-7.834, 5.572, 5.873], [-0.023, 5.531, 5.884], [-1.964, 6.931, 5.888], [-5.862, 6.938, 5.871], [1.937, 6.924, 5.91], [-0.058, 4.096, 7.813], [1.983, 2.858, 7.768], [-3.867, 9.717, 7.816], [-3.929, 4.162, 7.882], [-1.95, 8.308, 7.86], [-2.014, 2.718, 7.925], [-7.759, 5.635, 9.71], [-5.845, 7.066, 9.691], [-0.09, 5.455, 9.753], [-3.952, 5.592, 9.816], [1.916, 6.78, 9.847], [-1.964, 6.939, 9.819], [-5.763, 7.997, 11.914], [-4.258, 4.492, 11.94], [-0.55, 4.627, 11.984], [-3.559, 10.666, 12.048], [-1.758, 7.942, 12.023], [2.024, 6.894, 12.272], [1.788, 4.603, 13.042], [-3.796, 8.481, 13.148], [-2.375, 3.519, 13.205], [0.091, 2.237, 13.309], [-0.181, 6.689, 13.364], [-5.531, 6.104, 13.392], [-2.875, 6.218, 14.375], [-1.001, 9.092, 14.539], [-3.775, 10.847, 14.877], [-0.298, 4.393, 14.945], [-5.582, 8.129, 15.215], [1.658, 7.246, 15.244], [-2.742, 4.2, 16.268], [-5.374, 5.709, 16.432], [-3.063, 8.524, 16.176], [-0.733, 6.624, 16.486], [-0.029, 1.881, 16.745], [1.812, 4.86, 16.791], [-3.628, 10.604, 18.165], [-0.959, 8.974, 17.945], [1.506, 7.097, 18.311], [-5.689, 8.03, 18.317], [-3.075, 6.342, 17.968], [-0.534, 4.304, 18.127], [-0.067, 1.867, 19.806], [-5.268, 5.647, 19.593], [-2.715, 3.957, 19.806], [1.964, 4.834, 19.868], [-3.496, 8.465, 19.999], [-0.894, 6.624, 19.682], [-3.548, 10.813, 21.582], [-1.103, 8.944, 21.262], [1.581, 7.088, 21.411], [-5.725, 8.043, 21.582], [-3.173, 6.162, 21.404], [-0.411, 4.322, 21.302]]}, "structure_relaxed_in_r2scan": {"lattice_angstrom": [[3.921, 5.545, 0.0], [-7.841, 5.545, 0.0], [1.169, 2.005, 39.676]], "species": ["Pt", "Pt", "Pt", "Pt", "Pt", "Pt", "Sc", "Sc", "Sc", "Sc", "Sc", "Sc", "Pt", "Pt", "Pt", "Pt", "Pt", "Pt", "Si", "Si", "Si", "Ge", "Ge", "Ge", "Ge", "Si", "Ge", "Ge", "Si", "Si", "Si", "Si", "Ge", "Ge", "Si", "Ge", "Si", "Si", "Si", "Ge", "Ge", "Ge", "Si", "Si", "Si", "Ge", "Ge", "Ge", "Si", "Si", "Si", "Ge", "Ge", "Ge", "Si", "Si", "Si", "Ge", "Ge", "Ge", "Si", "Si", "Si", "Ge", "Ge", "Ge", "Si", "Si", "Si", "Ge", "Ge", "Ge", "Si", "Si", "Si", "Ge", "Ge", "Ge", "Ge", "Si", "Ge", "Ge", "Si", "Si", "Si", "Ge", "Si", "Si", "Ge", "Ge", "Si", "Ge", "Ge", "Ge", "Si", "Si", "Pt", "Pt", "Pt", "Pt", "Pt", "Pt", "Sc", "Sc", "Sc", "Sc", "Sc", "Sc", "Pt", "Pt", "Pt", "Pt", "Pt", "Pt", "Sc", "Sc", "Sc", "Sc", "Sc", "Sc", "Pt", "Pt", "Pt", "Pt", "Pt", "Pt", "Sc", "Sc", "Sc", "Sc", "Sc", "Sc"], "cartesian_positions_angstrom": [[-1.927, 4.666, -16.63], [0.173, 7.326, -16.583], [1.071, 2.797, -16.336], [-4.526, 6.332, -16.481], [2.641, 5.458, -16.381], [-2.596, 9.619, -16.09], [-1.449, 2.383, -15.156], [-2.267, 7.078, -15.139], [-4.023, 4.073, -14.938], [0.358, 5.03, -14.85], [-4.758, 8.9, -14.364], [-6.775, 6.164, -14.375], [-0.108, 7.262, -13.384], [-4.255, 6.266, -13.341], [-1.838, 4.876, -13.209], [2.367, 6.013, -13.289], [-2.036, 9.332, -13.148], [0.097, 2.807, -12.908], [-2.294, 7.171, -12.234], [-5.607, 7.781, -12.025], [-2.129, 2.577, -12.067], [0.415, 5.049, -11.987], [-4.127, 9.95, -11.921], [-3.985, 4.286, -11.757], [-5.86, 6.872, -9.8], [3.872, 5.58, -9.816], [-2.029, 6.83, -9.828], [-1.916, 1.591, -9.797], [0.09, 5.697, -9.712], [-3.947, 5.423, -9.635], [-2.011, 8.28, -7.885], [-5.874, 8.312, -7.869], [-3.932, 9.715, -7.866], [0.052, 4.203, -7.831], [-1.913, 2.844, -7.791], [-3.955, 4.072, -7.728], [-3.942, 5.539, -5.854], [-7.835, 5.534, -5.887], [0.017, 5.572, -5.875], [-1.978, 6.921, -5.899], [-5.886, 6.94, -5.891], [1.99, 6.943, -5.877], [-1.96, 8.317, -3.921], [-5.881, 8.317, -3.921], [-1.96, 2.772, -3.921], [-3.921, 4.158, -3.921], [-3.921, 9.703, -3.921], [0.0, 4.158, -3.921], [-3.921, 5.545, -1.96], [0.0, 0.0, -1.96], [0.0, 5.545, -1.96], [-1.96, 6.931, -1.96], [-5.881, 6.931, -1.96], [1.96, 6.931, -1.96], [-1.96, 8.317, 0.0], [-5.881, 8.317, 0.0], [-1.96, 2.772, 0.0], [-3.921, 4.158, 0.0], [-3.921, 9.703, 0.0], [0.0, 4.158, 0.0], [-3.921, 5.545, 1.96], [-7.841, 5.545, 1.96], [0.0, 5.545, 1.96], [-1.96, 6.931, 1.96], [-5.881, 6.931, 1.96], [1.96, 6.931, 1.96], [-1.96, 8.317, 3.921], [1.96, 2.772, 3.921], [-1.96, 2.772, 3.921], [-3.921, 4.158, 3.921], [-3.921, 9.703, 3.921], [0.0, 4.158, 3.921], [-3.903, 5.546, 5.879], [-7.822, 5.582, 5.866], [-0.014, 5.542, 5.871], [-1.95, 6.941, 5.876], [-5.851, 6.946, 5.861], [1.95, 6.933, 5.907], [-0.038, 4.117, 7.792], [2.002, 2.882, 7.734], [-3.85, 9.74, 7.804], [-3.905, 4.185, 7.855], [-1.931, 8.338, 7.821], [-1.989, 2.742, 7.9], [-7.718, 5.66, 9.689], [-5.833, 7.119, 9.666], [-0.05, 5.475, 9.736], [-3.931, 5.636, 9.768], [1.953, 6.806, 9.827], [-1.927, 6.975, 9.779], [-5.749, 8.077, 11.88], [-4.226, 4.549, 11.884], [-0.493, 4.643, 11.969], [-3.526, 10.664, 12.022], [-1.732, 8.001, 11.96], [2.073, 6.957, 12.256], [1.85, 4.67, 13.032], [-3.78, 8.491, 13.108], [-2.342, 3.555, 13.16], [0.136, 2.298, 13.311], [-0.105, 6.757, 13.32], [-5.519, 6.179, 13.333], [-2.789, 6.29, 14.197], [-1.001, 9.184, 14.382], [-3.822, 10.959, 14.827], [-0.237, 4.463, 14.863], [-5.519, 8.079, 15.305], [1.586, 7.414, 15.412], [-2.81, 4.433, 16.068], [-5.508, 5.696, 16.536], [-2.934, 8.607, 16.059], [-0.75, 6.579, 16.535], [-0.25, 1.518, 17.018], [1.716, 4.723, 16.774], [-3.624, 10.32, 18.252], [-0.713, 8.97, 17.862], [1.314, 6.67, 18.587], [-5.947, 8.003, 18.483], [-3.236, 6.557, 17.79], [-0.874, 4.085, 17.975], [-0.164, 1.864, 20.026], [-5.257, 5.478, 19.645], [-2.697, 3.647, 19.945], [2.234, 4.775, 20.264], [-3.624, 8.225, 20.059], [-1.292, 6.354, 19.556], [-3.352, 10.727, 21.739], [-1.134, 8.609, 21.151], [1.628, 7.032, 21.67], [-5.72, 8.042, 21.771], [-3.282, 5.954, 21.516], [-0.361, 4.416, 21.266]]}}, {"contact_face": "(100)", "contact_strains_percent": [5.7, -4.7], "area_angstrom2": 87.0, "formula": "Ge52Pt40Sc32Si52", "electron_barrier_eV": 0.71, "hole_barrier_eV": 0.33, "interface_energy_J_per_m2": 0.46, "k_mesh": [4, 2, 1], "largest_force_eV_per_angstrom": 0.102, "relaxation_settled": true, "thickest_mixed_layer_angstrom": 0.0, "contact_atoms": 72, "contact_atoms_over_3.6_angstrom_from_the_semiconductors": 40, "structure_from_the_learned_potential": {"lattice_angstrom": [[3.921, 5.545, 0.0], [-11.762, 5.545, 0.0], [-5.661, 3.023, 39.582]], "species": ["Pt", "Pt", "Pt", "Pt", "Pt", "Pt", "Pt", "Pt", "Sc", "Sc", "Sc", "Sc", "Sc", "Sc", "Sc", "Sc", "Pt", "Pt", "Pt", "Pt", "Pt", "Pt", "Pt", "Pt", "Si", "Si", "Si", "Ge", "Ge", "Si", "Ge", "Ge", "Ge", "Ge", "Ge", "Si", "Si", "Ge", "Si", "Si", "Si", "Si", "Si", "Ge", "Ge", "Si", "Ge", "Ge", "Si", "Si", "Si", "Si", "Ge", "Ge", "Ge", "Ge", "Si", "Si", "Si", "Si", "Ge", "Ge", "Ge", "Ge", "Si", "Si", "Si", "Si", "Ge", "Ge", "Ge", "Ge", "Si", "Si", "Si", "Si", "Ge", "Ge", "Ge", "Ge", "Si", "Si", "Si", "Si", "Ge", "Ge", "Ge", "Ge", "Si", "Si", "Si", "Si", "Ge", "Ge", "Ge", "Ge", "Si", "Si", "Si", "Si", "Ge", "Ge", "Ge", "Ge", "Ge", "Ge", "Ge", "Si", "Si", "Ge", "Si", "Si", "Si", "Si", "Si", "Ge", "Ge", "Ge", "Ge", "Si", "Ge", "Ge", "Ge", "Si", "Si", "Si", "Si", "Ge", "Pt", "Pt", "Pt", "Pt", "Pt", "Pt", "Pt", "Pt", "Sc", "Sc", "Sc", "Sc", "Sc", "Sc", "Sc", "Sc", "Pt", "Pt", "Pt", "Pt", "Pt", "Pt", "Pt", "Pt", "Sc", "Sc", "Sc", "Sc", "Sc", "Sc", "Sc", "Sc", "Pt", "Pt", "Pt", "Pt", "Pt", "Pt", "Pt", "Pt", "Sc", "Sc", "Sc", "Sc", "Sc", "Sc", "Sc", "Sc"], "cartesian_positions_angstrom": [[-2.321, 3.071, -16.812], [-0.328, 6.092, -16.804], [0.199, 1.565, -16.682], [-7.017, 8.044, -16.399], [-9.096, 5.134, -16.456], [1.985, 4.193, -16.573], [-4.663, 6.308, -16.125], [-6.487, 3.852, -16.056], [-9.393, 7.472, -15.098], [-7.629, 10.42, -15.089], [-2.108, 6.958, -14.991], [-3.88, 3.998, -14.921], [-0.474, 3.948, -14.912], [-4.761, 8.621, -14.508], [1.561, 6.565, -14.745], [-6.936, 5.997, -14.27], [0.081, 1.7, -13.496], [-4.387, 6.182, -13.27], [1.917, 3.993, -13.494], [-9.612, 5.364, -13.311], [-6.009, 3.784, -13.209], [-7.328, 8.503, -13.164], [-0.184, 7.361, -12.848], [-1.936, 5.028, -12.852], [-1.847, 2.63, -12.36], [-9.336, 7.481, -12.242], [-2.682, 7.366, -12.1], [-8.041, 10.706, -12.155], [0.349, 5.052, -12.068], [-5.545, 7.745, -11.862], [-8.018, 4.227, -11.776], [-4.059, 4.188, -11.733], [-1.906, 1.698, -9.935], [-9.734, 6.97, -9.888], [-2.07, 6.831, -9.795], [-0.034, 0.195, -9.837], [0.099, 5.742, -9.802], [-5.872, 6.782, -9.714], [-7.868, 5.473, -9.74], [-3.953, 5.352, -9.615], [-9.772, 8.365, -7.933], [-2.015, 8.246, -7.839], [-5.913, 8.302, -7.862], [-7.832, 9.762, -7.938], [0.059, 4.242, -7.889], [-1.898, 2.845, -7.845], [-7.864, 4.108, -7.795], [-3.949, 4.035, -7.693], [-7.863, 5.545, -5.876], [-3.955, 5.544, -5.849], [0.025, 0.001, -5.911], [0.036, 5.564, -5.884], [-5.912, 6.938, -5.88], [-1.971, 6.89, -5.868], [-9.794, 6.97, -5.93], [-1.914, 1.406, -5.904], [-5.881, 8.317, -3.921], [-5.881, 2.772, -3.921], [1.96, 2.772, -3.921], [-1.96, 2.772, -3.921], [-7.841, 4.158, -3.921], [-3.921, 4.158, -3.921], [-7.841, 9.703, -3.921], [0.0, 4.158, -3.921], [-7.841, 5.545, -1.96], [-3.921, 5.545, -1.96], [0.0, 0.0, -1.96], [0.0, 5.545, -1.96], [-5.881, 6.931, -1.96], [-1.96, 6.931, -1.96], [-9.802, 6.931, -1.96], [-1.96, 1.386, -1.96], [-5.881, 8.317, 0.0], [-5.881, 2.772, 0.0], [1.96, 2.772, 0.0], [-1.96, 2.772, 0.0], [-7.841, 4.158, 0.0], [-3.921, 4.158, 0.0], [-7.841, 9.703, 0.0], [0.0, 4.158, 0.0], [-7.841, 5.545, 1.96], [-3.921, 5.545, 1.96], [0.0, 0.0, 1.96], [0.0, 5.545, 1.96], [-5.881, 6.931, 1.96], [-1.96, 6.931, 1.96], [-9.802, 6.931, 1.96], [-1.96, 1.386, 1.96], [-5.881, 8.317, 3.921], [-5.881, 2.772, 3.921], [1.96, 2.772, 3.921], [-1.96, 2.772, 3.921], [-7.841, 4.158, 3.921], [-3.921, 4.158, 3.921], [-7.841, 9.703, 3.921], [0.0, 4.158, 3.921], [-7.858, 5.538, 5.92], [-3.888, 5.557, 5.878], [-0.009, -0.011, 5.851], [-0.02, 5.56, 5.869], [-5.868, 6.907, 5.894], [-1.954, 6.983, 5.914], [-9.821, 6.925, 5.886], [-1.964, 1.379, 5.886], [-7.843, 9.582, 7.713], [-0.046, 4.185, 7.83], [-3.847, 4.179, 7.842], [-5.864, 2.888, 7.864], [1.897, 2.78, 7.841], [-7.881, 4.174, 7.927], [-1.948, 2.731, 7.874], [-5.865, 8.258, 7.886], [-7.812, 10.992, 9.57], [-0.088, 5.608, 9.762], [-3.785, 5.651, 9.732], [-1.932, 1.259, 9.783], [-9.889, 6.935, 9.783], [-1.942, 7.176, 9.862], [-5.876, 6.826, 9.828], [-7.924, 5.556, 9.932], [-0.314, 4.29, 11.733], [-7.634, 9.929, 11.692], [-3.286, 4.901, 11.968], [-1.634, 2.116, 12.003], [-10.308, 7.555, 12.123], [-2.096, 8.089, 12.208], [-5.83, 7.209, 12.196], [-8.026, 5.253, 12.378], [1.879, 4.223, 12.828], [-8.04, 7.728, 12.954], [-3.726, 2.691, 12.957], [-5.624, 4.822, 13.015], [-0.154, 0.684, 13.271], [-5.918, 9.437, 13.482], [-1.412, 5.87, 13.305], [-3.884, 7.169, 13.528], [-0.511, 3.286, 14.388], [1.176, 6.171, 14.495], [-9.715, 6.541, 14.861], [-7.62, 4.015, 14.951], [-3.407, 4.834, 14.871], [-6.166, 6.963, 15.058], [-8.225, 9.656, 15.14], [-1.382, 7.767, 15.189], [-0.542, 1.127, 16.125], [-1.033, 5.276, 16.325], [-3.646, 7.123, 16.538], [-5.954, 9.254, 16.622], [-5.383, 4.517, 16.793], [1.307, 3.319, 16.474], [-2.928, 2.691, 16.546], [-7.95, 6.051, 16.847], [-7.662, 3.884, 18.275], [-10.374, 6.092, 18.048], [-0.723, 2.893, 18.259], [-3.065, 4.892, 18.196], [-5.758, 6.87, 18.249], [-8.283, 8.642, 18.121], [1.344, 5.683, 17.856], [-1.154, 7.633, 18.239], [-3.424, 7.057, 19.819], [-6.114, 9.351, 19.742], [-0.628, -0.005, 19.691], [-2.837, 2.365, 19.922], [-5.341, 4.504, 19.819], [-8.158, 6.305, 19.804], [1.378, 3.395, 19.757], [-0.736, 5.397, 19.825], [-7.675, 3.92, 21.336], [-10.45, 6.01, 21.527], [-0.542, 3.15, 21.612], [-3.1, 4.847, 21.388], [-5.811, 6.834, 21.32], [-8.42, 8.638, 21.584], [1.56, 5.812, 21.697], [-1.2, 7.648, 21.418]]}, "structure_relaxed_in_r2scan": {"lattice_angstrom": [[3.921, 5.545, 0.0], [-11.762, 5.545, 0.0], [-5.773, 3.039, 39.635]], "species": ["Pt", "Pt", "Pt", "Pt", "Pt", "Pt", "Pt", "Pt", "Sc", "Sc", "Sc", "Sc", "Sc", "Sc", "Sc", "Sc", "Pt", "Pt", "Pt", "Pt", "Pt", "Pt", "Pt", "Pt", "Si", "Si", "Si", "Ge", "Ge", "Si", "Ge", "Ge", "Ge", "Ge", "Ge", "Si", "Si", "Ge", "Si", "Si", "Si", "Si", "Si", "Ge", "Ge", "Si", "Ge", "Ge", "Si", "Si", "Si", "Si", "Ge", "Ge", "Ge", "Ge", "Si", "Si", "Si", "Si", "Ge", "Ge", "Ge", "Ge", "Si", "Si", "Si", "Si", "Ge", "Ge", "Ge", "Ge", "Si", "Si", "Si", "Si", "Ge", "Ge", "Ge", "Ge", "Si", "Si", "Si", "Si", "Ge", "Ge", "Ge", "Ge", "Si", "Si", "Si", "Si", "Ge", "Ge", "Ge", "Ge", "Si", "Si", "Si", "Si", "Ge", "Ge", "Ge", "Ge", "Ge", "Ge", "Ge", "Si", "Si", "Ge", "Si", "Si", "Si", "Si", "Si", "Ge", "Ge", "Ge", "Ge", "Si", "Ge", "Ge", "Ge", "Si", "Si", "Si", "Si", "Ge", "Pt", "Pt", "Pt", "Pt", "Pt", "Pt", "Pt", "Pt", "Sc", "Sc", "Sc", "Sc", "Sc", "Sc", "Sc", "Sc", "Pt", "Pt", "Pt", "Pt", "Pt", "Pt", "Pt", "Pt", "Sc", "Sc", "Sc", "Sc", "Sc", "Sc", "Sc", "Sc", "Pt", "Pt", "Pt", "Pt", "Pt", "Pt", "Pt", "Pt", "Sc", "Sc", "Sc", "Sc", "Sc", "Sc", "Sc", "Sc"], "cartesian_positions_angstrom": [[-2.296, 2.968, -16.73], [-0.265, 5.953, -16.734], [0.16, 1.319, -16.591], [-6.953, 8.021, -16.583], [-9.041, 5.142, -16.466], [2.216, 4.23, -16.609], [-4.573, 6.43, -16.19], [-6.473, 3.797, -16.165], [-9.395, 7.517, -15.156], [-7.454, 10.172, -14.893], [-2.05, 6.954, -14.958], [-3.924, 4.04, -14.983], [-0.497, 3.905, -14.815], [-4.632, 8.707, -14.404], [1.564, 6.497, -14.675], [-6.788, 6.057, -14.498], [0.081, 1.615, -13.538], [-4.334, 6.198, -13.331], [1.916, 4.008, -13.535], [-9.372, 5.614, -13.359], [-6.014, 3.844, -13.285], [-7.623, 8.132, -12.847], [-0.181, 7.385, -12.772], [-1.897, 4.991, -12.802], [-1.819, 2.592, -12.312], [-9.801, 7.6, -12.05], [-2.652, 7.409, -12.173], [-7.789, 10.527, -12.117], [0.384, 5.093, -12.07], [-5.545, 7.696, -11.897], [-8.018, 4.232, -11.777], [-4.102, 4.245, -11.781], [-1.885, 1.657, -9.912], [-9.793, 6.947, -9.739], [-2.091, 6.861, -9.828], [-0.032, 0.109, -9.793], [0.088, 5.75, -9.787], [-5.87, 6.793, -9.71], [-7.877, 5.49, -9.739], [-3.953, 5.352, -9.628], [-9.804, 8.374, -7.835], [-2.023, 8.25, -7.842], [-5.9, 8.296, -7.845], [-7.842, 9.719, -7.886], [0.036, 4.26, -7.864], [-1.895, 2.839, -7.834], [-7.864, 4.125, -7.798], [-3.954, 4.03, -7.71], [-7.858, 5.542, -5.872], [-3.951, 5.53, -5.856], [0.017, -0.007, -5.899], [0.025, 5.578, -5.874], [-5.902, 6.93, -5.876], [-1.98, 6.899, -5.872], [-9.802, 6.95, -5.893], [-1.916, 1.404, -5.898], [-5.881, 8.317, -3.921], [-5.881, 2.772, -3.921], [1.96, 2.772, -3.921], [-1.96, 2.772, -3.921], [-7.841, 4.158, -3.921], [-3.921, 4.158, -3.921], [-7.841, 9.703, -3.921], [0.0, 4.158, -3.921], [-7.841, 5.545, -1.96], [-3.921, 5.545, -1.96], [0.0, 0.0, -1.96], [0.0, 5.545, -1.96], [-5.881, 6.931, -1.96], [-1.96, 6.931, -1.96], [-9.802, 6.931, -1.96], [-1.96, 1.386, -1.96], [-5.881, 8.317, 0.0], [-5.881, 2.772, 0.0], [1.96, 2.772, 0.0], [-1.96, 2.772, 0.0], [-7.841, 4.158, 0.0], [-3.921, 4.158, 0.0], [-7.841, 9.703, 0.0], [0.0, 4.158, 0.0], [-7.841, 5.545, 1.96], [-3.921, 5.545, 1.96], [0.0, 0.0, 1.96], [0.0, 5.545, 1.96], [-5.881, 6.931, 1.96], [-1.96, 6.931, 1.96], [-9.802, 6.931, 1.96], [-1.96, 1.386, 1.96], [-5.881, 8.317, 3.921], [-5.881, 2.772, 3.921], [1.96, 2.772, 3.921], [-1.96, 2.772, 3.921], [-7.841, 4.158, 3.921], [-3.921, 4.158, 3.921], [-7.841, 9.703, 3.921], [0.0, 4.158, 3.921], [-7.848, 5.547, 5.91], [-3.884, 5.565, 5.868], [0.001, -0.017, 5.849], [-0.005, 5.565, 5.865], [-5.862, 6.918, 5.889], [-1.944, 6.979, 5.901], [-9.816, 6.924, 5.879], [-1.947, 1.378, 5.875], [-7.84, 9.588, 7.71], [-0.01, 4.199, 7.819], [-3.837, 4.176, 7.807], [-5.849, 2.891, 7.83], [1.911, 2.772, 7.829], [-7.86, 4.193, 7.906], [-1.923, 2.762, 7.831], [-5.842, 8.286, 7.856], [-7.838, 10.991, 9.569], [-0.034, 5.612, 9.758], [-3.756, 5.626, 9.702], [-1.915, 1.32, 9.747], [-9.908, 6.935, 9.781], [-1.916, 7.146, 9.812], [-5.828, 6.839, 9.786], [-7.897, 5.596, 9.886], [-0.129, 4.376, 11.794], [-7.95, 9.938, 11.703], [-3.257, 4.893, 11.964], [-1.537, 2.164, 11.974], [-10.272, 7.545, 12.13], [-2.071, 8.026, 12.142], [-5.768, 7.184, 12.154], [-7.98, 5.25, 12.325], [1.883, 4.052, 13.247], [-7.975, 7.665, 12.918], [-3.689, 2.65, 12.834], [-5.589, 4.76, 12.88], [-0.117, 0.694, 13.282], [-5.924, 9.422, 13.192], [-1.43, 5.912, 13.299], [-3.865, 7.274, 13.591], [-0.638, 3.352, 14.296], [1.167, 6.243, 14.502], [-9.752, 7.01, 14.922], [-7.912, 4.074, 14.964], [-3.417, 4.873, 14.843], [-6.201, 6.857, 14.966], [-7.858, 9.843, 15.17], [-1.465, 7.903, 15.054], [-0.523, 1.244, 16.164], [-1.074, 5.482, 16.36], [-3.643, 7.116, 16.573], [-6.001, 8.928, 16.826], [-5.47, 4.498, 16.713], [1.379, 3.915, 16.164], [-2.975, 2.721, 16.555], [-8.055, 6.065, 16.839], [-7.718, 3.861, 18.282], [-10.5, 5.809, 18.057], [-0.464, 3.166, 18.068], [-3.124, 4.887, 18.19], [-5.836, 6.712, 18.292], [-8.537, 8.497, 18.004], [1.492, 5.892, 18.053], [-1.233, 7.636, 18.2], [-3.607, 7.058, 19.86], [-6.083, 8.995, 19.856], [-0.615, -0.582, 19.82], [-2.874, 2.576, 19.858], [-5.407, 4.469, 19.859], [-8.08, 6.196, 19.857], [1.382, 2.385, 19.851], [-0.781, 5.462, 19.789], [-7.764, 3.895, 21.373], [-10.506, 5.819, 21.61], [-0.523, 3.158, 21.529], [-3.173, 4.845, 21.421], [-5.838, 6.688, 21.499], [-8.478, 8.497, 21.718], [1.536, 5.904, 21.58], [-1.244, 7.66, 21.419]]}}, {"contact_face": "(110)", "contact_strains_percent": [3.4, 3.4], "area_angstrom2": 65.2, "formula": "Ge41Pt25Sc24Si43", "electron_barrier_eV": 0.68, "hole_barrier_eV": 0.35, "interface_energy_J_per_m2": 0.48, "k_mesh": [4, 4, 1], "largest_force_eV_per_angstrom": 0.093, "relaxation_settled": true, "thickest_mixed_layer_angstrom": 0.5, "contact_atoms": 49, "contact_atoms_over_3.6_angstrom_from_the_semiconductors": 31, "structure_from_the_learned_potential": {"lattice_angstrom": [[3.921, 5.545, 0.0], [-7.841, 5.545, 0.0], [-0.229, 2.46, 40.909]], "species": ["Sc", "Sc", "Sc", "Sc", "Pt", "Pt", "Pt", "Pt", "Pt", "Pt", "Pt", "Pt", "Sc", "Sc", "Sc", "Sc", "Si", "Si", "Si", "Ge", "Ge", "Pt", "Si", "Ge", "Si", "Ge", "Ge", "Si", "Si", "Ge", "Ge", "Si", "Si", "Ge", "Si", "Si", "Si", "Ge", "Ge", "Ge", "Si", "Si", "Si", "Ge", "Ge", "Ge", "Si", "Si", "Si", "Ge", "Ge", "Ge", "Si", "Si", "Si", "Ge", "Ge", "Ge", "Si", "Si", "Si", "Ge", "Ge", "Ge", "Si", "Si", "Si", "Ge", "Ge", "Ge", "Si", "Si", "Si", "Ge", "Ge", "Ge", "Ge", "Ge", "Ge", "Si", "Si", "Si", "Si", "Si", "Ge", "Ge", "Ge", "Si", "Ge", "Si", "Si", "Ge", "Si", "Ge", "Si", "Ge", "Si", "Ge", "Ge", "Si", "Pt", "Si", "Sc", "Sc", "Sc", "Pt", "Sc", "Pt", "Pt", "Sc", "Pt", "Pt", "Sc", "Pt", "Pt", "Sc", "Sc", "Sc", "Pt", "Sc", "Pt", "Sc", "Pt", "Sc", "Pt", "Sc", "Pt", "Sc", "Pt", "Sc", "Pt", "Sc", "Pt"], "cartesian_positions_angstrom": [[0.186, 0.336, -16.062], [-1.705, 5.826, -15.951], [-3.644, 3.182, -15.88], [2.216, 3.186, -15.849], [-4.809, 6.057, -15.882], [-2.776, 8.565, -15.858], [1.158, 6.008, -15.728], [-0.789, 3.062, -15.766], [-0.783, 7.232, -13.879], [-6.64, 7.291, -13.841], [3.189, 4.804, -13.85], [-2.537, 4.478, -13.755], [-5.724, 4.561, -13.789], [0.243, 4.5, -13.465], [-3.673, 7.155, -13.522], [-1.77, 1.714, -13.359], [-5.849, 8.278, -11.844], [-1.426, 8.179, -11.793], [-3.835, 4.469, -11.691], [-3.668, 9.462, -11.702], [-1.545, 3.687, -11.353], [1.776, 5.128, -11.31], [-0.185, 5.203, -10.035], [-1.776, 1.613, -9.982], [-3.854, 11.047, -9.833], [-5.89, 6.995, -9.804], [-1.815, 6.964, -9.755], [-3.886, 5.718, -9.755], [-1.989, 2.732, -7.856], [-0.028, 4.131, -7.868], [-3.88, 4.222, -7.852], [-1.907, 8.376, -7.833], [1.938, 2.786, -7.83], [-3.923, 9.702, -7.841], [-3.9, 5.564, -5.871], [-7.836, 5.543, -5.884], [-0.016, 5.525, -5.909], [-1.94, 6.954, -5.89], [-5.875, 6.934, -5.882], [1.946, 6.903, -5.885], [-1.96, 8.317, -3.921], [-5.881, 8.317, -3.921], [-1.96, 2.772, -3.921], [-3.921, 4.158, -3.921], [-3.921, 9.703, -3.921], [0.0, 4.158, -3.921], [-3.921, 5.545, -1.96], [0.0, 0.0, -1.96], [0.0, 5.545, -1.96], [-1.96, 6.931, -1.96], [-5.881, 6.931, -1.96], [1.96, 6.931, -1.96], [-1.96, 8.317, 0.0], [-5.881, 8.317, 0.0], [-1.96, 2.772, 0.0], [-3.921, 4.158, 0.0], [-3.921, 9.703, 0.0], [0.0, 4.158, 0.0], [-3.921, 5.545, 1.96], [-7.841, 5.545, 1.96], [0.0, 5.545, 1.96], [-1.96, 6.931, 1.96], [-5.881, 6.931, 1.96], [1.96, 6.931, 1.96], [-1.96, 8.317, 3.921], [1.96, 2.772, 3.921], [-1.96, 2.772, 3.921], [-3.921, 4.158, 3.921], [-3.921, 9.703, 3.921], [0.0, 4.158, 3.921], [-3.931, 5.554, 5.866], [-7.84, 5.544, 5.888], [-0.001, 5.535, 5.904], [-1.959, 6.923, 5.877], [-5.887, 6.946, 5.901], [1.959, 6.928, 5.882], [-3.932, 4.158, 7.808], [-3.907, 9.699, 7.85], [-0.012, 4.164, 7.893], [-1.971, 2.768, 7.843], [-1.958, 8.299, 7.842], [-5.887, 8.332, 7.881], [-3.946, 5.563, 9.742], [-3.913, 11.096, 9.803], [1.958, 6.899, 9.785], [-1.973, 6.92, 9.816], [-5.886, 6.969, 9.869], [-0.009, 5.517, 9.898], [-3.94, 4.088, 11.601], [-1.961, 2.743, 11.726], [-2.01, 8.313, 11.772], [-3.929, 9.77, 11.801], [-5.843, 8.31, 11.907], [0.002, 4.137, 11.915], [-3.823, 5.228, 13.654], [-2.072, 6.928, 13.757], [-0.011, 0.113, 13.792], [-2.139, 1.606, 13.812], [-5.732, 6.891, 13.92], [-0.091, 5.524, 13.95], [-2.786, 3.688, 15.222], [-3.684, 9.39, 15.291], [-0.274, 2.766, 15.862], [-1.184, 8.462, 16.015], [1.935, 5.515, 16.046], [-5.518, 8.276, 16.102], [-3.781, 6.15, 16.157], [-0.925, 5.617, 16.25], [-6.747, 5.8, 16.321], [-3.736, 9.553, 18.168], [0.762, 4.021, 18.221], [-0.856, 1.334, 18.262], [-2.056, 4.039, 18.235], [-2.493, 6.904, 18.384], [-4.898, 4.369, 18.313], [0.241, 6.766, 18.394], [-5.805, 7.025, 18.55], [2.154, 5.209, 20.452], [-2.551, 2.371, 20.62], [-1.54, 8.335, 20.562], [-6.771, 5.424, 20.567], [0.083, 2.707, 20.592], [-0.81, 5.418, 20.536], [-3.701, 5.486, 20.512], [-4.248, 8.148, 20.544], [-3.801, 9.591, 22.802], [-0.727, 1.091, 22.686], [0.162, 6.89, 22.856], [-4.873, 4.354, 22.817], [-5.732, 6.972, 22.716], [0.94, 4.294, 22.772], [-1.954, 4.068, 22.796], [-2.603, 6.744, 22.717]]}, "structure_relaxed_in_r2scan": {"lattice_angstrom": [[3.921, 5.545, 0.0], [-7.841, 5.545, 0.0], [-0.236, 2.462, 40.935]], "species": ["Sc", "Sc", "Sc", "Sc", "Pt", "Pt", "Pt", "Pt", "Pt", "Pt", "Pt", "Pt", "Sc", "Sc", "Sc", "Sc", "Si", "Si", "Si", "Ge", "Ge", "Pt", "Si", "Ge", "Si", "Ge", "Ge", "Si", "Si", "Ge", "Ge", "Si", "Si", "Ge", "Si", "Si", "Si", "Ge", "Ge", "Ge", "Si", "Si", "Si", "Ge", "Ge", "Ge", "Si", "Si", "Si", "Ge", "Ge", "Ge", "Si", "Si", "Si", "Ge", "Ge", "Ge", "Si", "Si", "Si", "Ge", "Ge", "Ge", "Si", "Si", "Si", "Ge", "Ge", "Ge", "Si", "Si", "Si", "Ge", "Ge", "Ge", "Ge", "Ge", "Ge", "Si", "Si", "Si", "Si", "Si", "Ge", "Ge", "Ge", "Si", "Ge", "Si", "Si", "Ge", "Si", "Ge", "Si", "Ge", "Si", "Ge", "Ge", "Si", "Pt", "Si", "Sc", "Sc", "Sc", "Pt", "Sc", "Pt", "Pt", "Sc", "Pt", "Pt", "Sc", "Pt", "Pt", "Sc", "Sc", "Sc", "Pt", "Sc", "Pt", "Sc", "Pt", "Sc", "Pt", "Sc", "Pt", "Sc", "Pt", "Sc", "Pt", "Sc", "Pt"], "cartesian_positions_angstrom": [[0.178, 0.346, -16.059], [-1.711, 5.867, -15.904], [-3.655, 3.222, -15.921], [2.221, 3.187, -15.906], [-4.876, 6.083, -15.923], [-2.751, 8.585, -15.862], [1.173, 6.023, -15.735], [-0.801, 3.084, -15.795], [-0.646, 7.262, -13.833], [-6.592, 7.334, -13.864], [3.17, 4.736, -13.846], [-2.588, 4.421, -13.747], [-5.699, 4.616, -13.761], [0.251, 4.507, -13.46], [-3.652, 7.21, -13.539], [-1.697, 1.71, -13.376], [-5.837, 8.299, -11.827], [-1.452, 8.18, -11.784], [-3.811, 4.423, -11.644], [-3.652, 9.44, -11.695], [-1.5, 3.643, -11.345], [1.714, 5.173, -11.334], [-0.207, 5.191, -10.01], [-1.761, 1.594, -9.968], [-3.85, 11.023, -9.823], [-5.898, 6.986, -9.796], [-1.822, 6.95, -9.748], [-3.895, 5.717, -9.73], [-1.988, 2.725, -7.835], [-0.032, 4.13, -7.847], [-3.888, 4.21, -7.841], [-1.918, 8.364, -7.826], [1.932, 2.777, -7.822], [-3.928, 9.695, -7.833], [-3.904, 5.559, -5.868], [-7.841, 5.54, -5.878], [-0.021, 5.529, -5.89], [-1.948, 6.951, -5.881], [-5.879, 6.929, -5.876], [1.943, 6.9, -5.871], [-1.96, 8.317, -3.921], [-5.881, 8.317, -3.921], [-1.96, 2.772, -3.921], [-3.921, 4.158, -3.921], [-3.921, 9.703, -3.921], [0.0, 4.158, -3.921], [-3.921, 5.545, -1.96], [0.0, 0.0, -1.96], [0.0, 5.545, -1.96], [-1.96, 6.931, -1.96], [-5.881, 6.931, -1.96], [1.96, 6.931, -1.96], [-1.96, 8.317, 0.0], [-5.881, 8.317, 0.0], [-1.96, 2.772, 0.0], [-3.921, 4.158, 0.0], [-3.921, 9.703, 0.0], [0.0, 4.158, 0.0], [-3.921, 5.545, 1.96], [-7.841, 5.545, 1.96], [0.0, 5.545, 1.96], [-1.96, 6.931, 1.96], [-5.881, 6.931, 1.96], [1.96, 6.931, 1.96], [-1.96, 8.317, 3.921], [1.96, 2.772, 3.921], [-1.96, 2.772, 3.921], [-3.921, 4.158, 3.921], [-3.921, 9.703, 3.921], [0.0, 4.158, 3.921], [-3.925, 5.545, 5.866], [-7.837, 5.535, 5.889], [-0.0, 5.532, 5.899], [-1.958, 6.923, 5.88], [-5.883, 6.94, 5.898], [1.963, 6.923, 5.876], [-3.923, 4.145, 7.802], [-3.903, 9.688, 7.852], [-0.005, 4.155, 7.881], [-1.962, 2.757, 7.832], [-1.952, 8.287, 7.853], [-5.881, 8.318, 7.877], [-3.933, 5.541, 9.733], [-3.9, 11.078, 9.805], [1.968, 6.882, 9.767], [-1.966, 6.906, 9.832], [-5.869, 6.945, 9.856], [0.002, 5.505, 9.881], [-3.935, 4.079, 11.595], [-1.955, 2.733, 11.689], [-1.994, 8.294, 11.8], [-3.918, 9.758, 11.811], [-5.819, 8.276, 11.886], [0.026, 4.095, 11.879], [-3.776, 5.208, 13.645], [-1.996, 6.88, 13.781], [-0.022, 0.156, 13.782], [-2.158, 1.62, 13.787], [-5.711, 6.861, 13.898], [-0.03, 5.471, 13.889], [-2.83, 3.66, 15.287], [-3.691, 9.41, 15.254], [-0.299, 2.779, 15.84], [-1.224, 8.481, 16.044], [1.919, 5.519, 16.004], [-5.537, 8.308, 16.054], [-3.791, 6.179, 16.128], [-0.955, 5.651, 16.192], [-6.739, 5.802, 16.325], [-3.749, 9.598, 18.16], [0.756, 3.988, 18.195], [-0.823, 1.368, 18.24], [-2.058, 4.085, 18.214], [-2.47, 6.926, 18.356], [-4.874, 4.427, 18.316], [0.269, 6.764, 18.344], [-5.791, 7.059, 18.532], [2.149, 5.207, 20.462], [-2.586, 2.325, 20.625], [-1.535, 8.374, 20.541], [-6.798, 5.444, 20.553], [0.043, 2.717, 20.589], [-0.821, 5.472, 20.512], [-3.685, 5.549, 20.526], [-4.216, 8.196, 20.535], [-3.786, 9.622, 22.797], [-0.786, 1.111, 22.707], [0.113, 6.908, 22.858], [-4.838, 4.366, 22.825], [-5.744, 7.003, 22.669], [0.924, 4.302, 22.745], [-1.958, 4.092, 22.77], [-2.641, 6.792, 22.771]]}}], "notes_on_the_results": {"notes": ["the search could add or remove atoms at the chemical potentials given, as if from a reservoir, and the interface energy includes what that gained; had the two crystals been their only source, with pure elements left over, the same cells would give 0.98 J/m², or less if those elements reacted in turn"]}, "run_times": ["structure search with the learned potential PET-MAD, 5 runs (88 to 176 atoms): 458 to 837 s each on 16 vCPUs (AMD EPYC).", "r²SCAN relaxation in our DFT code, 4 runs (88 to 176 atoms): 98 to 774 s each on 16 vCPUs (AMD EPYC, Intel Xeon).", "r²SCAN single point in our DFT code (88 atoms): 583 s on 16 vCPUs (Intel Xeon).", "r²SCAN single point in our DFT code, 3 runs (132 to 176 atoms): 193 to 524 s each on 16 vCPUs (AMD EPYC)."]}